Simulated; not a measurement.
{"formula": "BaMnSe3", "space_group": "C2/c", "property": "lattice thermal conductivity", "of": {"temperature_K": 300}, "method": {"name": "harmonic phonons by finite displacements in r²SCAN+rVV10", "program": "Our DFT code for the forces and phonopy 4.13 for the interpolation, with our own scripts for the force constants and sums", "known_error": "In our tests of r²SCAN, 11 of 136 crystals with a measured structure had an imaginary mode, and in 7 crystals whose lowest mode was at 20i to 73i cm⁻¹, VASP's lay within 9 cm⁻¹ of it."}, "notes": ["r²SCAN can invent an imaginary mode in a magnetic metal: in our test it gave a stable ferromagnet (hcp Co) a large one, in two programs.", "The k-points can move a metal's low modes far: in our tests a denser mesh raised one by half in one metal, and made a large imaginary one real in another.", "Wavevectors q are in the reciprocal axes of the conventional cell. After ≡ comes the shortest equivalent one.", "The remaining notes are on the crystal's structure and ground state.", "r²SCAN+rVV10 can choose the wrong magnetic order, or give one to a crystal that really has none."], "caution": "Some of these results are doubtful; see the notes after them.", "values": {"conductivity_W_per_m_K": null}, "structure": {"cell": {"a": 6.94, "b": 11.936, "c": 6.115, "beta": 97.02}, "sites": [["Ba", "4e", 0, 0.3296, 0.25], ["Mn", "4a", 0, 0, 0], ["Se", "4e", 0, 0.8345, 0.25], ["Se", "8f", 0.2476, 0.0797, 0.2839]], "relaxed_in": "r²SCAN+rVV10", "starting_structure": "a calculated one from the Open Quantum Materials Database"}, "ground_state": {"method": "r²SCAN+rVV10", "program": "our DFT code", "energy_above_hull_meV_per_atom": 26, "magnetic_order": "antiferromagnetic"}, "notes_on_the_results": {"notes": ["No conductivity was calculated, since the Boltzmann equation needs every phonon to be real.", "With so small a gap the electrons are smeared by 0.15 eV, as a metal's are, which can put some of them across it.", "There are imaginary modes at 1 of the 6 wavevectors that were calculated. The lowest calculated mode is 15i cm⁻¹ at the zone-boundary point q = (1, 0, 0) ≡ (0, 1, 0). It has 77% of its kinetic energy on Se and 14% on Mn, and moves the atoms mostly along c. Se moves furthest. So the crystal, as calculated, would probably distort at 0 K, unless zero-point motion prevents it. Heat can make such a structure stable, which harmonic phonons can't show.", "The remaining notes are on the crystal's structure and ground state.", "Calculated moments can open a gap as narrow as this crystal's in one that is really a metal, as r²SCAN's do in TaSe₂, though a real gap may also be wider."]}, "run_times": {"this_property": ["Our DFT code, r²SCAN+rVV10 single point, 99 runs (spin-polarised): from 28 s (20 atoms, 128 k-points) to 15 min (20 atoms, 320 k-points) on 16 vCPUs, summing to 6.4 h.", "phonopy, phonon spectrum and thermal properties from given force constants (10 atoms): 1 s on 4 vCPUs (Intel Xeon).", "phonopy, phonon density of states from given force constants (10 atoms): 2 s on 4 vCPUs (Intel Xeon).", "Together these used 102 vCPU-hours."]}}